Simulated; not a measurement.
{"formula": "C3H9Cl3N2Si", "space_group": "P2_1/c", "property": "orbital make-up of the electronic states", "method": {"name": "r²SCAN+rVV10, with Löwdin's projections of the states", "program": "our DFT code", "known_error": "In our tests on 61 crystals, our DFT code and VASP agreed within 0.05 eV on a centre and 1 point on a share nine times in ten, but another choice of orbitals often changes a share by 10 to 60% of itself, and typically moves a centre by 0.1 eV, or by 0.3 for an early metal's d and 0.7 for a metal's p."}, "notes": ["Our DFT code projects the states on free atoms' orbitals, made orthogonal by Löwdin's method, and our own script averages over energy, so counts and shares are approximate.", "A shell's centre is the mean energy of the middle 80% of its filled states, over all its element's atoms, and its marks are the means around their 10% and 90% points. Its count includes its share of the bonds, so a formally empty shell has one too.", "What a shell has below the lowest energy that is counted, as in the 2s bands of N, O and F, is left out, so its count can be short.", "Energies are from the valence-band top, and states are counted down to −12 eV. A shell may have gaps between its marks, so its centre is a mean and needn't be a level. Weight in a distant band can pull a mark far out, and the centre too.", "The shares of the highest filled and the lowest empty state are means over any states that are degenerate with them. Those within 0.3 eV can differ, since a flatter band nearby can outweigh that state.", "The remaining notes are on the crystal's structure and ground state.", "In a crystal of molecules, the gap in r²SCAN+rVV10 was typically 35 to 45% narrower than by G₀W₀ in our tests."], "caution": "Some of these results are doubtful; see the notes after them.", "structure": {"cell": {"a": 7.384, "b": 11.317, "c": 10.546, "beta": 105.08}, "sites": [["N", "4e", 0.0524, 0.2372, 0.3003], ["N", "4e", 0.0857, 0.6774, 0.299], ["H", "4e", 0.0229, 0.1752, 0.0338], ["H", "4e", 0.0237, 0.1045, 0.695], ["H", "4e", 0.0655, 0.0444, 0.1324], ["H", "4e", 0.1229, 0.0862, 0.4162], ["H", "4e", 0.1616, 0.5765, 0.4675], ["H", "4e", 0.2175, 0.192, 0.6791], ["H", "4e", 0.2286, 0.1162, 0.8278], ["H", "4e", 0.278, 0.1153, 0.3154], ["H", "4e", 0.2869, 0.2039, 0.4551], ["Si", "4e", 0.286, 0.6971, 0.2562], ["C", "4e", 0.0346, 0.6154, 0.405], ["C", "4e", 0.135, 0.1637, 0.7466], ["C", "4e", 0.1929, 0.1556, 0.3751], ["Cl", "4e", 0.2846, 0.6246, 0.0779], ["Cl", "4e", 0.361, 0.63, 0.747], ["Cl", "4e", 0.4976, 0.6173, 0.3945]], "relaxed_in": "r²SCAN+rVV10", "starting_structure": "a measured one from the Crystallography Open Database"}, "values": {"filled_shells": {"N 2p": {"electrons_per_atom": 3.3, "centre_eV": -3.7, "lower_mark_eV": -7.9, "upper_mark_eV": -0.1}, "H 1s": {"electrons_per_atom": 0.7, "centre_eV": -4.88, "lower_mark_eV": -8.3, "upper_mark_eV": -2.0}, "Si 3p": {"electrons_per_atom": 1.2, "centre_eV": -5.12, "lower_mark_eV": -7.1, "upper_mark_eV": -2.6}, "C 2p": {"electrons_per_atom": 3.2, "centre_eV": -5.02, "lower_mark_eV": -7.5, "upper_mark_eV": -3.1}, "Cl 3p": {"electrons_per_atom": 5.4, "centre_eV": -3.38, "lower_mark_eV": -5.8, "upper_mark_eV": -2.3}}, "shares_within_0.3_eV_of_the_valence_band_top_percent": {"N 2p": 64, "H 1s": 14, "C 2p": 10, "Cl 3p": 4, "Si 3p": 1, "the rest": 7}, "shares_within_0.3_eV_of_the_conduction_band_bottom_percent": {"Cl 3p": 27, "Si 3p": 9, "H 1s": 6, "C 2p": 2, "N 2p": 1, "the rest": 55}, "shares_of_the_highest_filled_state_percent": {"N 2p": 64, "H 1s": 13, "C 2p": 10, "Cl 3p": 5, "Si 3p": 1, "the rest": 6}, "shares_of_the_lowest_empty_state_percent": {"Cl 3p": 18, "H 1s": 17, "Si 3p": 8, "C 2p": 2, "N 2p": 1, "the rest": 53}}, "ground_state": {"method": "r²SCAN+rVV10", "program": "our DFT code", "energy_above_hull_meV_per_atom": 233, "magnetic_order": "none"}, "notes_on_the_results": {"notes": ["The rest of the states lies in shells that aren't named, such as most elements' outer s, or in no orbital, as between the atoms. At the conduction-band bottom it is so large that the named shells are a poor description."]}, "run_times": {"this_property": ["Our DFT code, r²SCAN+rVV10 single point with density of states (72 atoms, 36 k-points, 240-point k-mesh for the density of states): 4.4 min on 16 vCPUs (Intel Xeon)."]}}